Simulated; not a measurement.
{"formula": "CaBi3S6", "space_group": "P2_1/m", "property": "band gap", "method": {"name": "HSE06, without phonons or spin–orbit coupling, but for the values that name the coupling", "program": "dft", "known_error": "In our tests HSE06 closed several narrow gaps, of up to 0.3 eV, and an optical one of 0.75 eV. A zero can also be false where the real crystal has a lower symmetry."}, "notes": ["The calculation keeps the crystal's symmetry, so it could miss a gap that needs orbitals or charges to order, or atoms to pair."], "values": {"band_gap_eV": 0.0, "band_gap_with_spin_orbit_eV": 0.0}, "structure": {"cell": {"a": 11.674, "b": 3.919, "c": 11.632, "beta": 109.45}, "sites": [["Ca", "2e", 0.2012, 0.25, 0.0441], ["Bi", "2e", 0.3343, 0.25, 0.4392], ["Bi", "2e", 0.5969, 0.25, 0.1562], ["Bi", "2e", 0.9756, 0.25, 0.7164], ["S", "2e", 0.1124, 0.25, 0.4616], ["S", "2e", 0.239, 0.25, 0.7932], ["S", "2e", 0.5713, 0.25, 0.3938], ["S", "2e", 0.6015, 0.25, 0.9281], ["S", "2e", 0.7639, 0.25, 0.7527], ["S", "2e", 0.9702, 0.25, 0.1011]], "relaxed_in": "r²SCAN+rVV10", "starting_structure": "a calculated one from the Alexandria database"}, "ground_state": {"method": "r²SCAN+rVV10", "program": "dft", "energy_above_hull_meV_per_atom": 101, "band_gap_eV": 0.0, "band_gap_with_spin_orbit_eV": 0.0, "magnetic_order": "none"}, "notes_on_the_results": {"notes": ["When HSE06 is made self-consistent with spin–orbit coupling, there is still no gap."]}, "run_times": {"this_property": ["HSE06 single point with band energies (20 atoms, 36 k-points, bands at 11 k-points): 35 s on 32 vCPUs (AMD EPYC).", "r²SCAN+SOC single point with band energies (20 atoms, 56 k-points, with a search for the band edges over many further k-points): 46 s on 16 vCPUs (AMD EPYC).", "HSE06+SOC single point with band energies (20 atoms, 36 k-points, bands at 4 k-points): 7.1 min on 16 vCPUs (AMD EPYC).", "r²SCAN single point (20 atoms, 18 k-points): 12 s on 4 vCPUs (AMD EPYC).", "r²SCAN single point (20 atoms, 192 k-points): 14 s on 16 vCPUs (AMD EPYC).", "r²SCAN single point with band energies (20 atoms, 90 k-points, bands at 161 k-points): 20 s on 16 vCPUs (AMD EPYC).", "Together these used 2.6 vCPU-hours."]}}